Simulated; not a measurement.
{"formula": "BaSiSe3", "space_group": "P2_1/c", "property": "relaxed structure and formation energy", "method": {"name": "r²SCAN+rVV10", "program": "dft"}, "notes": ["The hull is built from a list of measured and predicted phases of these elements, in the same method. Most of those were relaxed by a learned potential and then loosely by DFT, which in a few left the potential's cell as it was.", "A label such as Se1 counts that element's sites, in the structure's order.", "The formation energy is relative to bcc Ba, diamond Si and trigonal Se.", "The gap in r²SCAN+rVV10 is typically 20 to 30% too narrow, by our tests."], "structure": {"cell": {"a": 6.209, "b": 9.032, "c": 12.507, "beta": 107.61}, "sites": [["Ba", "4e", 0.1424, 0.1787, 0.1912], ["Si", "4e", 0.1171, 0.6048, 0.0965], ["Se", "4e", 0.0112, 0.1652, 0.9124], ["Se", "4e", 0.2062, 0.5478, 0.9343], ["Se", "4e", 0.3542, 0.5309, 0.2581]], "relaxed_in": "r²SCAN+rVV10", "before_relaxation": {"source": "a calculated one from the Alexandria database", "space_group": "P2_1/c", "cell": {"a": 6.439, "b": 9.035, "c": 12.987, "beta": 109.89}, "sites": [["Ba", "4e", 0.1526, 0.1753, 0.1917], ["Si", "4e", 0.0972, 0.6091, 0.0958], ["Se", "4e", 0.0563, 0.1665, 0.9152], ["Se", "4e", 0.2014, 0.5612, 0.943], ["Se", "4e", 0.3387, 0.5414, 0.2581]]}}, "values": {"formation_energy_eV_per_atom": -1.266, "energy_above_hull_meV_per_atom": 88, "cohesive_energy_eV_per_atom": 4.3, "band_gap_eV": 2.64, "gap_is_direct": false, "least_direct_gap_eV": 2.72, "density_g_per_cm3": 4.0, "volume_Å3_per_atom": 33.42, "magnetic_order": "none", "dimensions_of_bonding": 3, "is_polar": false, "nearest_neighbours_Å": {"Si–Se": 2.21, "Ba–Se": 3.28}, "neighbours": {"Ba": "8 Se at 3.28 to 3.59 Å and 1 Si at 3.56 Å", "Si": "4 Se (2 at 2.21, 1 at 2.32 and 1 at 2.37 Å) [SiSe₄ tetrahedron, angles 98 to 118°]", "Se1": "1 Si at 2.21 Å and 3 Ba (1 at 3.33, 1 at 3.39 and 1 at 3.42 Å)", "Se2": "2 Si at 2.32 and 2.37 Å (82° apart) and 2 Ba at 3.35 and 3.59 Å", "Se3": "1 Si at 2.21 Å and 3 Ba (1 at 3.28, 1 at 3.45 and 1 at 3.59 Å)"}, "shortest_distances_of_other_pairs_Å": {"Si–Si": 3.07}, "lowest_mixture_of_other_formulas": [{"formula": "Ba2SiSe4", "space_group": "P2_1/m", "share_of_atoms": 0.7, "formation_energy_eV_per_atom": -1.718, "structure_is_from": "the Materials Project"}, {"formula": "SiSe2", "space_group": "P2_1/c", "share_of_atoms": 0.3, "formation_energy_eV_per_atom": -0.504, "structure_is_by_analogy": true}], "energy_above_that_mixture_meV_per_atom": 88}, "notes_on_the_results": {"notes": ["DFT reaches this structure both by itself and after a learned potential has taken the relaxation's first steps. No distortion of lower symmetry was looked for, except any that an order of spins or orbitals brings, so the crystal may be unstable against one.", "Through its 8 Se, Ba shares faces with 2 Ba and 1 Si, edges with 1 Ba and 2 Si, and corners with 6 Ba and 3 Si. Through its 4 Se, Si shares a face with 1 Ba, edges with 2 Ba and 1 Si, and corners with 3 Ba.", "Another structure of this formula, one from Alexandria in space group C2/m, lies 65 meV per atom below the crystal. That structure has a formation energy of −1.331 eV per atom and 28.3 Å³ per atom, and is listed with 10 atoms in its primitive cell. On its own mesh of k-points, that structure's gap is 2.5 eV in r²SCAN+rVV10.", "The SiSe₂ in the mixture lies 15 meV per atom below a measured form, which is in space group Ibam (COD 2107125).", "No moments survive from a start with parallel spins.", "The band gap is indirect, from the zone-boundary point k = (0.5, 0, 0) to a point near k = (0.24, 0, −0.53). The least direct gap lies at a point near k = (0.36, 0, −0.71). Here k is in the reciprocal axes of the conventional cell."], "on_the_method": {"known_error": "On compounds with a large volume per atom in our tests, it missed measured formation enthalpies by 0.06 eV per atom and volumes by 1.7% on average. Its competing phases and elements may have used any of our builds. Put on one zero, their energies agreed within 0.13 meV per atom in nine of ten, but about one magnetic run in fifty ended in another state."}}, "run_times": {"relaxation_and_ground_state": ["The learned potential PET-MAD, first guess at the structure, which DFT may not use (20 atoms): 16 s on 4 vCPUs (AMD EPYC).", "r²SCAN+rVV10 single point, 3 runs (20 atoms): from 8 s (16 k-points, spin-polarised) to 24 s (60 k-points) on 16 vCPUs, summing to 41 s.", "r²SCAN+rVV10 relaxation, 2 runs (20 atoms): 17 s (12 k-points, 7 steps) and 23 s (16 k-points, 6 steps) on 16 vCPUs (Intel Xeon).", "r²SCAN+rVV10 single point with band energies, 3 runs (20 atoms, 16 k-points): from 14 s (bands at 25 k-points) to 57 s (bands at 59 k-points) on 16 vCPUs (Intel Xeon), summing to 90 s.", "Together these used 47 vCPU-minutes."]}}